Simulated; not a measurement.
{"material": "amorphous Al₀.₉Ta₀.₁O₁.₆ on monolayer MoS₂", "family": "amorphous insulators on monolayer channels", "design": {"channel": "MoS2", "host": "Al", "guest": "Ta", "share": 0.1, "nitrogen": 0}, "what": "one periodic stack of amorphous Al₀.₉Ta₀.₁O₁.₆ and monolayer MoS₂, with two interfaces", "formula": "Al45Mo12Ta5H8O84S24", "method": "A stack is periodic, with one perfect trigonal prismatic sheet of 12 formula units between the two faces of a film of the insulator. The film was melted and quenched alone by the learned potential PET-MAD, with every mass set to 25 u, and four hydrogens on each face, which extra anions balance (two H₂O in an oxide). Restraints kept it within 21 Å, the anions apart, and each hydrogen on an anion near its face. That potential, with D3's dispersion, laid the sheet on the film and set the stack's height. Then r²SCAN+rVV10 relaxed its atoms for up to about eight steps at Γ, and r²SCAN at one other k-point lined up the sheet and the film's middle by the potentials at their atoms. The insulator's edges are medians over 6 cells of the glass alone, which PET-MAD quenched and r²SCAN relaxed. They are from PBE0 with 1/ε∞ of exact exchange, in one snapshot of PET-MAD's zero-point and 300 K vibrations. The sheet is cut from the 2H crystal, as r²SCAN+rVV10 relaxes that. Its edges are the free sheet's in HSE06, each moved as spin–orbit coupling moves r²SCAN's. The code is our DFT code, but for the crystal, the spin–orbit shifts and the glass's ε∞, which are VASP's.", "check_against_measurements": {"summary": "This method failed its check, against 20 barriers for holes by photoemission on MoS₂ and WS₂ of one or more layers. A change of insulator was 1.31 eV off (root mean square), where 0.5 was allowed and predicting no change gives 1.28. The values were 1.0 eV off, and the worst, one each of TiO₂ and ZnO, 2.5 eV. Three changes of channel on silica were 0.95 eV off, against 0.57. Six conduction edges by internal photoemission were from 0.4 eV too low to 1.4 eV too high. These figures are from before hydrogen was tethered to the anions in the melt. The channel's gap, which the barrier for electrons subtracts, is unchecked, as are the density, the permittivity and the bonds.", "properties": {}}, "caveats": ["The barriers rest on the dipoles of the film's faces, which the potential and the assumed amount of hydrogen set, and the standard errors leave that out. The potential feels no long-range field, and nothing keeps a film unpolarised. So a stack's barriers are for the film's middle, between faces whose own can differ by 2 eV. An insulator that is grown on a sheet may meet it quite differently, and its screening of the sheet's gap isn't included.", "A stack has a gap if r²SCAN gives it over 0.3 eV at its one k-point. The others are averaged in, and the mean is unsound if they are the majority.", "By our own rule, a cell is partly crystallised if its cations' strongest Bragg peak is over half a perfect crystal's. Glassy ones have 0.15 to 0.4 of it, and some lie between.", "The hybrid's gaps of these glasses can miss those of real films by about 2 eV either way. Silica's is 9.9 eV against a measured 8.9 (Afanas'ev and Stesmans, 2000).", "The quick quench leaves defects in some films, such as molecules of water, or silicon with under four anions."], "against_photoemission": "This very pair wasn't compared. In the check's Al₂O₃ on monolayer MoS₂, the insulator's conduction edge over the channel's valence edge is 0.31 eV above one group's measured value, and the barrier for holes is 0.61 eV below one group's measured value. In the check's Al₂O₃ on multilayer MoS₂, the barrier for holes is within 0.1 eV of the median of 2 series of measurements (whose values span 0.0 eV). This design may miss by another amount.", "this_stack": {"electron_barrier_ev": 1.883, "hole_barrier_ev": 3.183, "r2scan_gap_at_one_k_point_ev": 2.094}, "mean_of_all_stacks": {"electron_barrier_ev": 2.095, "hole_barrier_ev": 2.972, "percent_with_a_gap": 100.0}, "partly_crystallised": false, "strongest_bragg_peak_of_the_cations": 0.203, "closest_pair_across_without_hydrogen": {"atoms": "S–O", "angstrom": 2.89}, "hydrogens_on_no_anion": 0, "oxygens_with_two_or_more_hydrogens": 1, "quench_ps": 14.7, "structure_from_learned_potential": {"lattice_angstrom": [[11.0, 0.0, 0.0], [-5.5, 9.526, 0.0], [0.0, 0.0, 24.555]], "sites_fractional": [["Mo", 0.1995, 0.6787, 0.059], ["S", 0.8663, 0.3454, 0.9955], ["S", 0.8673, 0.3475, 0.1215], ["Mo", 0.3652, 0.0119, 0.0602], ["S", 0.0334, 0.6799, 0.9957], ["S", 0.0331, 0.678, 0.1221], ["Mo", 0.1988, 0.1789, 0.0603], ["S", 0.8682, 0.8454, 0.9969], ["S", 0.8627, 0.8424, 0.1219], ["Mo", 0.3643, 0.5115, 0.0593], ["S", 0.0322, 0.1781, 0.9964], ["S", 0.0305, 0.179, 0.123], ["Mo", 0.5314, 0.8451, 0.0591], ["S", 0.1988, 0.5121, 0.9958], ["S", 0.1984, 0.5125, 0.1225], ["Mo", 0.5309, 0.3453, 0.0593], ["S", 0.1994, 0.0127, 0.9969], ["S", 0.1994, 0.0126, 0.1239], ["Mo", 0.6971, 0.6766, 0.0585], ["S", 0.364, 0.3448, 0.9963], ["S", 0.3659, 0.3467, 0.1231], ["Mo", 0.865, 0.0116, 0.0595], ["S", 0.5306, 0.678, 0.9955], ["S", 0.5314, 0.6784, 0.1222], ["Mo", 0.6993, 0.1795, 0.0594], ["S", 0.3653, 0.8464, 0.9961], ["S", 0.3653, 0.8449, 0.1229], ["Mo", 0.8658, 0.5119, 0.0585], ["S", 0.5305, 0.1782, 0.997], ["S", 0.5327, 0.1801, 0.1228], ["Mo", 0.0339, 0.8455, 0.06], ["S", 0.6976, 0.5107, 0.9952], ["S", 0.6984, 0.5111, 0.1217], ["Mo", 0.0326, 0.3461, 0.059], ["S", 0.6989, 0.0121, 0.996], ["S", 0.6981, 0.0122, 0.1228], ["O", 0.1276, 0.3939, 0.3562], ["O", 0.9506, 0.0164, 0.4836], ["Al", 0.4714, 0.9785, 0.3358], ["O", 0.2123, 0.5699, 0.5612], ["Al", 0.7905, 0.793, 0.2661], ["O", 0.7509, 0.8369, 0.8918], ["O", 0.8406, 0.6601, 0.6571], ["O", 0.7304, 0.0269, 0.6068], ["O", 0.4155, 0.5359, 0.3], ["Al", 0.9766, 0.6172, 0.6763], ["O", 0.4041, 0.7981, 0.3111], ["O", 0.2734, 0.2284, 0.6337], ["O", 0.9197, 0.1286, 0.2993], ["Al", 0.6683, 0.636, 0.4161], ["Al", 0.1652, 0.9048, 0.5251], ["O", 0.7617, 0.9916, 0.3982], ["Al", 0.1162, 0.167, 0.4881], ["O", 0.0149, 0.6897, 0.745], ["O", 0.952, 0.9375, 0.238], ["Al", 0.8543, 0.0909, 0.454], ["Al", 0.5297, 0.4517, 0.3017], ["Al", 0.0415, 0.6914, 0.4312], ["O", 0.4635, 0.8108, 0.6075], ["O", 0.1543, 0.5504, 0.2809], ["O", 0.8645, 0.2282, 0.6869], ["O", 0.2289, 0.8557, 0.5797], ["O", 0.4483, 0.5328, 0.5494], ["Al", 0.4139, 0.7893, 0.786], ["Al", 0.3564, 0.6, 0.5145], ["Al", 0.8895, 0.8517, 0.8523], ["Al", 0.4929, 0.754, 0.6695], ["O", 0.9786, 0.8008, 0.5284], ["O", 0.1587, 0.0558, 0.2991], ["O", 0.2956, 0.8862, 0.7858], ["Al", 0.6959, 0.4919, 0.6805], ["O", 0.4785, 0.7805, 0.4997], ["Al", 0.6815, 0.7321, 0.7487], ["Ta", 0.7406, 0.2138, 0.6269], ["O", 0.3229, 0.9885, 0.3654], ["Ta", 0.5533, 0.9415, 0.5494], ["O", 0.5553, 0.71, 0.3914], ["O", 0.8453, 0.4238, 0.809], ["O", 0.6516, 0.098, 0.32], ["Al", 0.1704, 0.1039, 0.6884], ["O", 0.783, 0.166, 0.7885], ["O", 0.2435, 0.2651, 0.4365], ["Al", 0.0597, 0.8799, 0.2747], ["O", 0.4083, 0.2954, 0.3471], ["Al", 0.1675, 0.3768, 0.4236], ["O", 0.6951, 0.2246, 0.8835], ["O", 0.5503, 0.4693, 0.4504], ["O", 0.1686, 0.2876, 0.5444], ["O", 0.7444, 0.5597, 0.5447], ["O", 0.9026, 0.7522, 0.3066], ["O", 0.2553, 0.6259, 0.776], ["Al", 0.2975, 0.2379, 0.5653], ["O", 0.1421, 0.389, 0.6478], ["O", 0.4569, 0.8588, 0.718], ["Ta", 0.4396, 0.0329, 0.7247], ["O", 0.1625, 0.8093, 0.2621], ["O", 0.0752, 0.9572, 0.8482], ["Al", 0.1763, 0.6877, 0.5968], ["O", 0.444, 0.1705, 0.445], ["Al", 0.8733, 0.7028, 0.5869], ["Al", 0.5082, 0.716, 0.3237], ["O", 0.8345, 0.4576, 0.7123], ["O", 0.5225, 0.4323, 0.672], ["O", 0.5973, 0.1396, 0.6812], ["O", 0.0076, 0.2525, 0.4551], ["Al", 0.834, 0.5901, 0.3437], ["O", 0.9831, 0.6109, 0.5963], ["Al", 0.8743, 0.335, 0.7496], ["O", 0.9855, 0.0718, 0.6668], ["O", 0.9837, 0.5551, 0.483], ["O", 0.085, 0.9621, 0.7378], ["O", 0.7098, 0.5879, 0.7496], ["O", 0.5342, 0.7144, 0.7905], ["Al", 0.4185, 0.3058, 0.4197], ["Al", 0.8509, 0.5772, 0.7801], ["Al", 0.034, 0.4839, 0.3393], ["O", 0.0557, 0.3909, 0.7442], ["Al", 0.6257, 0.2218, 0.2731], ["Al", 0.0535, 0.1219, 0.2672], ["O", 0.6584, 0.5561, 0.3506], ["O", 0.4704, 0.3005, 0.5423], ["Al", 0.0414, 0.2507, 0.6948], ["Al", 0.2264, 0.4357, 0.291], ["O", 0.8795, 0.5508, 0.2276], ["Al", 0.3683, 0.9757, 0.4349], ["O", 0.7376, 0.3822, 0.6176], ["O", 0.8726, 0.6655, 0.4114], ["O", 0.6744, 0.8092, 0.6845], ["O", 0.8172, 0.8369, 0.5849], ["Al", 0.2197, 0.7265, 0.3046], ["O", 0.1797, 0.2924, 0.251], ["O", 0.9218, 0.3325, 0.5718], ["Al", 0.349, 0.3893, 0.6751], ["O", 0.7618, 0.2601, 0.2277], ["Al", 0.6542, 0.8426, 0.8383], ["O", 0.6624, 0.6273, 0.2413], ["Al", 0.595, 0.8551, 0.4369], ["O", 0.2062, 0.2656, 0.7225], ["Al", 0.6258, 0.113, 0.8296], ["Al", 0.3324, 0.1197, 0.3199], ["O", 0.5972, 0.363, 0.2674], ["Al", 0.8534, 0.8521, 0.512], ["O", 0.865, 0.4495, 0.3383], ["O", 0.2036, 0.0828, 0.525], ["Al", 0.5275, 0.1892, 0.5109], ["Al", 0.1976, 0.5326, 0.7064], ["O", 0.1863, 0.8521, 0.4583], ["O", 0.1523, 0.6417, 0.6684], ["O", 0.1166, 0.6604, 0.3693], ["Al", 0.8153, 0.9425, 0.6388], ["O", 0.5901, 0.131, 0.573], ["O", 0.7086, 0.3154, 0.4973], ["O", 0.309, 0.0573, 0.6908], ["O", 0.5186, 0.144, 0.7859], ["O", 0.7022, 0.0098, 0.4956], ["O", 0.436, 0.9956, 0.5058], ["O", 0.9156, 0.711, 0.8305], ["O", 0.4458, 0.0861, 0.2801], ["Ta", 0.1074, 0.8617, 0.7906], ["O", 0.2689, 0.5305, 0.4552], ["O", 0.3749, 0.5736, 0.6871], ["Ta", 0.8538, 0.4544, 0.5358], ["O", 0.4918, 0.9285, 0.407], ["Al", 0.5621, 0.4835, 0.5238], ["O", 0.5502, 0.9263, 0.8335], ["Al", 0.7614, 0.0259, 0.328], ["O", 0.7986, 0.875, 0.7918], ["O", 0.6794, 0.848, 0.2971], ["O", 0.7099, 0.7601, 0.4704], ["Al", 0.1073, 0.3881, 0.5778], ["H", 0.8199, 0.2201, 0.2365], ["H", 0.7039, 0.5733, 0.2276], ["H", 0.8467, 0.4497, 0.228], ["H", 0.9806, 0.5984, 0.2287], ["H", 0.8112, 0.3795, 0.8448], ["H", 0.2205, 0.5485, 0.8011], ["H", 0.6434, 0.223, 0.9153], ["H", 0.7951, 0.0919, 0.7731]]}, "structure_after_r2scan": {"lattice_angstrom": [[11.0, 0.0, 0.0], [-5.5, 9.526, 0.0], [0.0, 0.0, 24.555]], "sites_fractional": [["Mo", 0.2217, 0.6556, 0.0582], ["S", 0.8881, 0.3221, 0.9953], ["S", 0.891, 0.3244, 0.1221], ["Mo", 0.3867, 0.9882, 0.0595], ["S", 0.0546, 0.6559, 0.9948], ["S", 0.0558, 0.6555, 0.1218], ["Mo", 0.221, 0.1554, 0.0591], ["S", 0.8896, 0.8226, 0.995], ["S", 0.8859, 0.8198, 0.1216], ["Mo", 0.3877, 0.4891, 0.0585], ["S", 0.0546, 0.1548, 0.9951], ["S", 0.0537, 0.1553, 0.1223], ["Mo", 0.5548, 0.8231, 0.0585], ["S", 0.2214, 0.4889, 0.9946], ["S", 0.2216, 0.4893, 0.1222], ["Mo", 0.5536, 0.3226, 0.059], ["S", 0.2215, 0.9891, 0.9955], ["S", 0.2203, 0.9888, 0.1232], ["Mo", 0.7204, 0.655, 0.0577], ["S", 0.3871, 0.3217, 0.9952], ["S", 0.3875, 0.3231, 0.1228], ["Mo", 0.8874, 0.9885, 0.0586], ["S", 0.5536, 0.656, 0.9946], ["S", 0.5544, 0.6559, 0.1216], ["Mo", 0.7222, 0.1566, 0.0598], ["S", 0.3882, 0.8234, 0.995], ["S", 0.3876, 0.8213, 0.1226], ["Mo", 0.888, 0.4892, 0.0585], ["S", 0.5536, 0.1549, 0.997], ["S", 0.554, 0.156, 0.123], ["Mo", 0.0549, 0.8223, 0.0589], ["S", 0.7204, 0.4877, 0.9946], ["S", 0.7203, 0.489, 0.1217], ["Mo", 0.0553, 0.3226, 0.0584], ["S", 0.7216, 0.9912, 0.9956], ["S", 0.7215, 0.9888, 0.123], ["O", 0.1224, 0.4005, 0.3562], ["O", 0.9443, 0.0213, 0.4834], ["Al", 0.4651, 0.9853, 0.3357], ["O", 0.206, 0.5753, 0.5613], ["Al", 0.7845, 0.7989, 0.2664], ["O", 0.7473, 0.8429, 0.8929], ["O", 0.8349, 0.6658, 0.6572], ["O", 0.7248, 0.0333, 0.6069], ["O", 0.4095, 0.5419, 0.3001], ["Al", 0.9706, 0.6226, 0.6765], ["O", 0.398, 0.8046, 0.3114], ["O", 0.2678, 0.2326, 0.634], ["O", 0.9141, 0.1341, 0.2999], ["Al", 0.6594, 0.6419, 0.4162], ["Al", 0.1588, 0.9105, 0.5251], ["O", 0.7546, 0.9968, 0.3981], ["Al", 0.1096, 0.1722, 0.488], ["O", 0.0096, 0.6954, 0.745], ["O", 0.945, 0.9427, 0.2381], ["Al", 0.8483, 0.0959, 0.4537], ["Al", 0.5255, 0.4593, 0.3012], ["Al", 0.0364, 0.6982, 0.4307], ["O", 0.4581, 0.8164, 0.6077], ["O", 0.1477, 0.5558, 0.2808], ["O", 0.859, 0.2346, 0.687], ["O", 0.2213, 0.8612, 0.5802], ["O", 0.4425, 0.539, 0.5502], ["Al", 0.4089, 0.7934, 0.7868], ["Al", 0.3507, 0.6059, 0.5149], ["Al", 0.8862, 0.8585, 0.8537], ["Al", 0.4869, 0.7587, 0.6696], ["O", 0.9726, 0.8066, 0.5289], ["O", 0.1522, 0.0615, 0.2993], ["O", 0.2894, 0.8902, 0.7863], ["Al", 0.6904, 0.4972, 0.6806], ["O", 0.4716, 0.7862, 0.4995], ["Al", 0.6777, 0.7388, 0.7493], ["Ta", 0.7334, 0.2199, 0.6277], ["O", 0.3174, 0.9966, 0.3655], ["Ta", 0.5474, 0.9473, 0.5493], ["O", 0.5473, 0.716, 0.3915], ["O", 0.8428, 0.4315, 0.8093], ["O", 0.6458, 0.104, 0.3201], ["Al", 0.1634, 0.1086, 0.6892], ["O", 0.7745, 0.1713, 0.7871], ["O", 0.2379, 0.271, 0.4366], ["Al", 0.053, 0.8854, 0.275], ["O", 0.4028, 0.3018, 0.347], ["Al", 0.1615, 0.3822, 0.4234], ["O", 0.6956, 0.2342, 0.8821], ["O", 0.5431, 0.4747, 0.4509], ["O", 0.161, 0.2914, 0.5449], ["O", 0.7378, 0.5645, 0.5451], ["O", 0.8962, 0.7582, 0.3071], ["O", 0.2511, 0.6301, 0.7761], ["Al", 0.291, 0.2428, 0.5655], ["O", 0.135, 0.3945, 0.6476], ["O", 0.4505, 0.8625, 0.7186], ["Ta", 0.4327, 0.0362, 0.726], ["O", 0.157, 0.8163, 0.2623], ["O", 0.0714, 0.9633, 0.8485], ["Al", 0.1698, 0.6929, 0.5969], ["O", 0.4385, 0.1771, 0.4454], ["Al", 0.8668, 0.7081, 0.5871], ["Al", 0.5013, 0.7218, 0.3234], ["O", 0.829, 0.4632, 0.7128], ["O", 0.5166, 0.4371, 0.6732], ["O", 0.59, 0.1414, 0.6814], ["O", 0.0018, 0.2577, 0.4551], ["Al", 0.8278, 0.5965, 0.3447], ["O", 0.9769, 0.6162, 0.5964], ["Al", 0.8694, 0.3415, 0.75], ["O", 0.9786, 0.0771, 0.6667], ["O", 0.979, 0.5622, 0.4828], ["O", 0.075, 0.9657, 0.7376], ["O", 0.7052, 0.5943, 0.75], ["O", 0.5308, 0.7213, 0.7909], ["Al", 0.4127, 0.3115, 0.4194], ["Al", 0.846, 0.5834, 0.7805], ["Al", 0.0278, 0.49, 0.3393], ["O", 0.0503, 0.3966, 0.7441], ["Al", 0.6204, 0.2273, 0.2729], ["Al", 0.047, 0.1272, 0.2672], ["O", 0.6521, 0.5626, 0.3512], ["O", 0.4646, 0.3062, 0.5428], ["Al", 0.0354, 0.2564, 0.6949], ["Al", 0.2203, 0.4413, 0.2907], ["O", 0.8808, 0.5606, 0.2279], ["Al", 0.3625, 0.9828, 0.4348], ["O", 0.7296, 0.3878, 0.6187], ["O", 0.868, 0.6732, 0.4121], ["O", 0.669, 0.8153, 0.6849], ["O", 0.8107, 0.8421, 0.5849], ["Al", 0.2139, 0.7323, 0.304], ["O", 0.1729, 0.2976, 0.2509], ["O", 0.915, 0.3389, 0.572], ["Al", 0.3434, 0.3935, 0.6758], ["O", 0.7577, 0.2675, 0.2278], ["Al", 0.6502, 0.8484, 0.8394], ["O", 0.657, 0.6318, 0.2422], ["Al", 0.5879, 0.8614, 0.4367], ["O", 0.1998, 0.2708, 0.7225], ["Al", 0.6202, 0.119, 0.8299], ["Al", 0.3268, 0.1265, 0.3191], ["O", 0.5932, 0.3695, 0.2678], ["Al", 0.8469, 0.857, 0.5117], ["O", 0.8587, 0.4556, 0.3399], ["O", 0.1973, 0.0881, 0.5251], ["Al", 0.5218, 0.1952, 0.5111], ["Al", 0.1921, 0.5377, 0.7065], ["O", 0.1805, 0.8584, 0.4582], ["O", 0.1463, 0.6471, 0.6685], ["O", 0.1116, 0.6671, 0.369], ["Al", 0.8086, 0.9479, 0.6387], ["O", 0.5861, 0.138, 0.5725], ["O", 0.7031, 0.3219, 0.497], ["O", 0.3026, 0.0629, 0.6931], ["O", 0.5123, 0.1493, 0.7862], ["O", 0.6963, 0.0147, 0.4958], ["O", 0.43, 0.0015, 0.5062], ["O", 0.9116, 0.7185, 0.8304], ["O", 0.4402, 0.0925, 0.2798], ["Ta", 0.1012, 0.8674, 0.7906], ["O", 0.2625, 0.5346, 0.4559], ["O", 0.3687, 0.5782, 0.6869], ["Ta", 0.8484, 0.4609, 0.5352], ["O", 0.4855, 0.9356, 0.4072], ["Al", 0.5556, 0.4892, 0.524], ["O", 0.5455, 0.9323, 0.8337], ["Al", 0.755, 0.0316, 0.3278], ["O", 0.7943, 0.8799, 0.7928], ["O", 0.6728, 0.8531, 0.2975], ["O", 0.7023, 0.7653, 0.4707], ["Al", 0.1006, 0.3933, 0.5777], ["H", 0.8174, 0.2296, 0.237], ["H", 0.6984, 0.5793, 0.2267], ["H", 0.8445, 0.4587, 0.2272], ["H", 0.9819, 0.6053, 0.2267], ["H", 0.8085, 0.3859, 0.845], ["H", 0.2088, 0.5548, 0.8021], ["H", 0.6516, 0.2297, 0.9165], ["H", 0.7809, 0.0971, 0.7686]]}, "definitions": "The barrier for holes is the channel's valence edge less the insulator's, and that for electrons is the insulator's conduction edge less the channel's. By our own rule, the glass's valence edge passes over one filled level for every 20 anions, which in oxides usually puts it 0.2 to 0.7 eV under the highest, and with nitrogen can put it further. Its conduction edge passes over up to as many empty levels that are spread over fewer than ten atoms.", "run_times": ["r²SCAN and HSE06 on the channel in our DFT code, 2 runs (3 to 12 atoms): 8 to 30 s each on 16 vCPUs (AMD EPYC, Intel Xeon).", "melt, quench and vibrations of the glass with PET-MAD, 6 runs (120 atoms): 1,662 to 2,682 s each on 4 vCPUs (AMD EPYC).", "r²SCAN relaxation of the glass in our DFT code, 6 runs (120 atoms): 97 to 299 s each on 16 vCPUs (AMD EPYC, Intel Xeon).", "levels of the glass in our DFT code, once with HSE06 and twice with dielectric-dependent PBE0, 6 runs (120 atoms): 149 to 371 s each on 16 vCPUs (AMD EPYC, Intel Xeon).", "melt and quench of the film with PET-MAD, 16 runs (142 atoms): 1,902 to 4,614 s each on 4 vCPUs (AMD EPYC).", "relaxation of the sheet on the film with PET-MAD and D3, 16 runs (178 atoms): 431 to 839 s each on 4 vCPUs (AMD EPYC).", "r²SCAN+rVV10 relaxation of the stack in our DFT code, 16 runs (178 atoms): 46 to 203 s each on 16 vCPUs (AMD EPYC, Intel Xeon)."]}